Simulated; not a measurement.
{"formula": "Ca2Cu3ZnP4", "space_group": "P-4m2", "property": "Bader charges", "method": {"name": "r²SCAN, with Bader's analysis of the density", "program": "our DFT code", "known_error": "In our tests on over 100 crystals, our DFT code's and VASP's mean charges of an element differed by 0.01 e in the median, and by about 0.3 e at most, in perchlorates, where our DFT code's match a calculation with all the electrons."}, "notes": ["Sites are numbered by element in the order of the structure's list, and are given only where an element's atoms differ by 0.05 e or more.", "A Bader charge is not an oxidation state: in a salt it's usually smaller, and in an alloy it also counts how the atoms share the space.", "Our own script averages the atoms' charges, and gives any maximum of the density on a bond between two like atoms of a non-metal or metalloid to those atoms.", "Electrons between the atoms, as in an electride, count as an atom's unless the density has a maximum there."], "values": {"mean_charges_e": {"Ca": 1.44, "Cu": 0.12, "Zn": 0.56, "P": -0.95}, "charges_of_unlike_sites_e": {"Cu1": 0.17, "Cu2": 0.09, "P1": -0.67, "P2": -0.67, "P3": -1.23}, "mean_basin_volumes_Å3": {"Ca": 13.1, "Cu": 13.1, "Zn": 13.1, "P": 20.9}}, "structure": {"cell": {"a": 4.076, "c": 9.777}, "sites": [["Ca", "2g", 0, 0.5, 0.2608], ["Cu", "1a", 0, 0, 0], ["Cu", "2g", 0, 0.5, 0.6235], ["Zn", "1b", 0.5, 0.5, 0], ["P", "1c", 0.5, 0.5, 0.5], ["P", "1d", 0, 0, 0.5], ["P", "2g", 0, 0.5, 0.8588]], "relaxed_in": "r²SCAN", "starting_structure": "a calculated one from the Alexandria database"}, "ground_state": {"method": "r²SCAN", "program": "our DFT code", "energy_above_hull_meV_per_atom": 81, "magnetic_order": "none"}, "run_times": {"this_property": ["Our DFT code, r²SCAN single point with Bader charges (10 atoms, 576 k-points): 45 s on 4 vCPUs (Intel Xeon)."]}}